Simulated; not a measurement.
{"formula": "Ba2PdIn3", "space_group": "Cm", "property": "optical response and colour of a metal", "method": {"name": "r²SCAN", "program": "dft", "known_error": "In our tests on 21 metals, its reflectance near 633 nm missed the measured one by 4 percentage points in the median, but by 19 to 28 in copper, TiN and AuAl₂, and in an earlier test by 38 in VN."}, "notes": ["The spectrum is that of independent particles, without local fields or spin–orbit coupling. The free electrons' damping isn't calculated, but taken as 0.1 eV. The transitions between bands are smeared by 0.1 eV, and their lifetimes, which would smooth peaks and dips, are left out.", "A reflectance is a flat surface's at normal incidence, and the colour is that of its mirror reflection in daylight. They and ε are means over polarisations. The film is free-standing and has that mean ε, and the sunlight is AM1.5G. The sphere is far smaller than the wavelength, and a value for a range is a mean over photon energy. The dip is the lowest clear local minimum from 390 to 750 nm, and its place is only rough.", "The lowest plasmon is taken as the first energy at which ε₁ rises through zero with an ε₂ under 2, or under 5 if that zero is sharp. The strongest peak of energy loss can lie far higher. Over 8 eV ε₁ often grazes zero, so the plasmon can be many eV wide, and another zero could have counted. Its energy hasn't been tested against measurement."], "values": {"unscreened_plasma_energy_of_free_electrons_eV": 2.62, "least_unscreened_plasma_energy_over_polarisations_eV": 1.73, "polarisation_of_plasmon_and_onset": "in the direction in which the crystal conducts best", "lowest_plasmon_eV": 9.9, "interband_onset_eV": null, "reflectance_percent": {"450 nm": 48, "550 nm": 48, "633 nm": 53, "650 nm": 54}, "permittivity_at_633_nm": {"ε1": -2.7, "ε2": 15}, "dip_in_reflectance": {"wavelength_nm": 470, "reflectance_percent": 47}, "interband_ε2": {"0.5 eV": 47, "0.75 eV": 54, "1 eV": 36, "1.25 eV": 30, "1.5 eV": 21, "2 eV": 15, "3 eV": 12, "5 eV": 4.6}, "plasmonic_quality_−ε1/ε2_at_633_nm": 0.18, "colour_CIELAB": {"L*": 76, "a*": 3, "b*": 1, "C*": 3}, "sunlight_absorbed_by_an_opaque_piece_percent": 43, "daylight_through_a_10_nm_film_percent": 32, "width_of_hyperbolic_range_eV": 0.0, "absorption_of_a_small_sphere_in_water_um2_per_um3": {"400 to 700 nm": 20, "700 to 1350 nm": 5.9}, "mean_interband_ε2_from_800_to_2500_nm": 38}, "structure": {"cell": {"a": 12.287, "b": 4.808, "c": 8.175, "beta": 129.59}, "sites": [["Ba", "2a", 0, 0, 0], ["Ba", "2a", 0.1315, 0, 0.599], ["Pd", "2a", 0.4159, 0, 0.5901], ["In", "2a", 0.3725, 0, 0.2104], ["In", "2a", 0.697, 0, 0.9805], ["In", "2a", 0.7702, 0, 0.4079]], "relaxed_in": "r²SCAN", "starting_structure": "a calculated one from the Alexandria database"}, "ground_state": {"method": "r²SCAN", "program": "dft", "energy_above_hull_meV_per_atom": 37, "magnetic_order": "none"}, "notes_on_the_results": {"notes": ["The free electrons' plasma energy is 2.62 eV (3.1 along b, 2.8 at 50° from a and 1.7 at 11° from c). The plasmon is given for light polarised in the direction in which the crystal conducts best. That polarisation's ε₁ first rises through zero at 0.38 eV, but with an ε₂ of 28 that is too damped to count as a plasmon. The lowest zero that is sharp, or has little loss, is the plasmon at 9.90 eV.", "Up to 8 eV, the mean ε₂ of the transitions between bands has a local peak of 55 at 0.7 eV. For light polarised in the direction in which the crystal conducts best, the ε₂ of the transitions between bands is already over 1 at 0.3 eV, the lowest energy that is looked at, so no onset is given. A clear window, in which it stays under 1 just above the plasmon, is looked for only where the plasmon lies under 5 eV.", "At 633 nm, depending on the polarisation, the reflectance runs from 52 to 55%, a contrast of 3 points.", "The absorption of a small sphere of it in water has no strong, clear peak between 0.5 and 5 eV, but rises to 96 μm² per μm³ by 5 eV. The sphere's plasmon needs ε₁ near −3.5 and a small ε₂.", "From 0.66 eV to 1.86 eV, ε₁ is negative for one polarisation and positive for another, and that is the widest of several such stretches. But to count as hyperbolic it has to be larger in size than ε₂ in both, and no such range is 0.05 eV wide. Within that stretch it comes nearest at 0.96 eV, where ε is −11 + 34i perpendicular to the bc plane and 11 + 33i along c."]}, "run_times": {"this_property": ["r²SCAN single point with independent-particle optics (6 atoms, 360 k-points, 105 bands, k·p interpolation between the k-points): 2.5 min on 4 vCPUs (AMD EPYC)."]}}